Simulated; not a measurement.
{"formula": "Ba2CuMgCr2F14", "space_group": "C2/c", "property": "magnetic ground state among collinear orders", "method": {"name": "r²SCAN+U (U = 3 eV on Cu and 1 eV on Cr)", "program": "dft", "known_error": "On oxides and halides with a U in our tests, it told rightly whether a magnet has a net moment or is an antiferromagnet in 158 of 184, missed measured ordered moments by 0.3 μB on average, and gave an order to 10 of 11 that really have none. Its competing phases and elements may have used any of our builds. Put on one zero, their energies agreed within 0.13 meV per atom in nine of ten, but about one magnetic run in fifty ended in another state."}, "notes": ["The moments are spins alone, and a site's is that within a sphere whose radius is about 0.4 of its atom's shortest bond.", "A label such as F2 counts that element's sites, in the structure's order.", "In our tests on five chlorides and bromides, the gap in r²SCAN with a U was up to 1.5 eV too narrow. We have tested no fluoride, whose gap may be several eV too narrow."], "caution": "Some of these results are doubtful; see the notes after them.", "values": {"magnetic_order": "ferrimagnetic", "kind_of_order_is_decided_in_this_method": false, "net_moment_μB_per_formula_unit": 5.0, "magnetisation_T": 0.22, "site_moments_μB": {"Cu": -0.8, "Cr": 2.39, "F2": -0.05}, "list_of_orders": [{"order": "the ground state's order (spins opposed in all of the Cr–Cu pairs at 3.56 Å, none of the Cr–Cr pairs at 4.78 Å and all of the Cr–Cu pairs at 5.57 Å)", "energy_meV_per_magnetic_atom": -6.5}, {"order": "spins opposed in all of the Cr–Cu pairs at 3.56 Å, none of the Cr–Cr pairs at 4.78 Å and none of the Cr–Cu pairs at 5.57 Å", "energy_meV_per_magnetic_atom": -6.5}, {"order": "spins opposed in all of the Cr–Cu pairs at 3.56 Å, all of the Cr–Cr pairs at 4.78 Å and none of the Cr–Cu pairs at 5.57 Å", "energy_meV_per_magnetic_atom": -6.4}, {"order": "parallel spins", "energy_meV_per_magnetic_atom": 0}]}, "structure": {"cell": {"a": 13.908, "b": 5.174, "c": 14.402, "beta": 91.33}, "sites": [["Ba", "8f", 0.1854, 0.4334, 0.1205], ["Cu", "4a", 0, 0, 0], ["Mg", "4e", 0, 0.948, 0.25], ["Cr", "8f", 0.1183, 0.4918, 0.3731], ["F", "8f", 0.0055, 0.3849, 0.6629], ["F", "8f", 0.0508, 0.0651, 0.1218], ["F", "8f", 0.0772, 0.3106, 0.4826], ["F", "8f", 0.1086, 0.1999, 0.2903], ["F", "8f", 0.1352, 0.2135, 0.9526], ["F", "8f", 0.1668, 0.2996, 0.7754], ["F", "8f", 0.2534, 0.0912, 0.5917]], "relaxed_in": "r²SCAN+U (U = 3 eV on Cu and 1 eV on Cr)", "starting_structure": "a calculated one from the Materials Project"}, "ground_state": {"method": "r²SCAN+U", "program": "dft", "energy_above_hull_meV_per_atom": 23}, "notes_on_the_results": {"notes": ["By their coarse meshes of k-points, the list's energies can be several meV off.", "The magnetic order is undecided, since the lowest states are too close to rank with confidence. One of them has opposed spins and no net moment, and the values are for another. Spins are opposed in all of the Cr–Cu pairs at 3.56 Å and in all at 3.62 Å.", "This is the lowest state found from 20 collinear starts. The list's distances and energies, per Cu or Cr atom, are from rougher runs with fewer k-points, on the structure relaxed from parallel spins. With the full k-points, and relaxed only where that promised a gain, this state lies 6.5 meV per Cu or Cr atom below parallel spins. Relaxing this order promised next to no gain, so its structure is the one to which the parallel start relaxed. The list leaves out further states, from −6.4 up.", "The electrons with a U may settle in several states, and this is the lowest that a search found in this cell."]}}